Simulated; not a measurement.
{"formula": "CaSeO4", "space_group": "I4_1/a", "property": "point defect", "of": {"defect": "O vacancy"}, "method": {"name": "HSE06 supercell at one k-point, with the atoms held where r²SCAN left them after a search in PBEsol, and corrected for its size", "program": "VASP 6.6.1, with our DFT code for the band gap and the permittivities, and pydefect 0.10.1 for the correction", "known_error": "Seven anion vacancies' levels were 0.5 eV from measured ones on average."}, "notes": ["Charges from +2 to 0 were calculated, in a supercell of 60 atoms whose images lie 9.9 Å apart. There, at one mean-value k-point, away from Γ, VASP relaxed five defect structures with PBEsol, and then, with r²SCAN, the best at each charge that the defect held. A relaxation stops, often at its first step in the second functional, once it is predicted to gain under 4 meV more in the first or 8 meV in the second, and that gain is counted. One that runs out of steps may have up to 50 meV left. The size correction (after Kumagai and Oba) uses a static permittivity of 8.7 to 10.1 by axis.", "The remaining notes are on the crystal's structure and ground state.", "The gap in r²SCAN is typically 20 to 30% too narrow, by our tests."], "caution": "Some of these results are doubtful; see the notes after them.", "structure": {"origin_choice": 2, "cell": {"a": 5.055, "c": 11.631}, "sites": [["Ca", "4a", 0, 0.25, 0.125], ["Se", "4b", 0, 0.25, 0.625], ["O", "16f", 0.1319, 0.009, 0.7014]], "relaxed_in": "r²SCAN", "starting_structure": "a calculated one from the Materials Project"}, "values": {"host_band_gap_eV": 5.78, "stable_charges": [2, 0], "further_charges_may_be_stable": true, "transition_levels": [{"charges": "+2/0", "above_valence_band_eV": 1.7, "below_conduction_band_eV": 4.08}]}, "ground_state": {"method": "r²SCAN", "program": "our DFT code", "energy_above_hull_meV_per_atom": 0, "magnetic_order": "none"}, "notes_on_the_results": {"notes": ["VASP then ran HSE06 on three of the defect's structures and on the perfect cell, with the atoms held. Those are the states that were stable in r²SCAN or might become so, and the hybrid hasn't tested any other charge. The valence-band top is the perfect cell's highest level, moved by r²SCAN's step from its k-point to the true top, and the gap of 5.8 eV is HSE06's by our DFT code.", "As the Fermi level rises through the gap, the defect's charge goes from +2 to 0. (+2/0) lies 1.70 eV above the valence-band top and 4.08 eV below the conduction-band bottom. It takes more than one electron at once (negative U), and there the charge +1 lies 0.28 eV higher. No negative state was found to be stable in the gap.", "Counting from the valence-band top, the study from r²SCAN's energies, in the same gap, has (+2/0) at 1.61 eV.", "At a charge of +2, its nearest Se (at first 1.65 Å away) moves about 0.9 Å outwards. At a charge of 0, its nearest Se (at first 1.65 Å away) moves about 0.1 Å inwards.", "At a charge of +1, HSE06 leaves a force of 0.9 eV/Å, net of any in the perfect cell, on an atom of a localised state that misses being stable by 0.28 eV, so that state might gain up to some tenths of an eV by relaxing.", "No run was made at a negative charge, since the search stops where PBEsol shows no level of the defect's own for more electrons, so such a state isn't ruled out.", "HSE06 often makes so wide a gap too narrow, by a few tenths of an eV or, in the widest, by over 2 eV, so levels may lie further from one edge or both than is given, and one just inside the true gap may be missed.", "Another form of this crystal is 1 meV per atom lower, so this one may be unstable to a distortion that this supercell can't hold."]}, "run_times": {"this_property": ["Our DFT code, r²SCAN single point (12 atoms, 75 k-points): 6 s on 4 vCPUs (AMD EPYC).", "Our DFT code, HSE06 single point with band energies (12 atoms, 32 k-points, bands at 1 k-point): 21 s on 16 vCPUs (AMD EPYC).", "Our DFT code, r²SCAN single point with band energies (12 atoms, 128 k-points, bands at 4 k-points): 9 s on 4 vCPUs (AMD EPYC).", "Our DFT code, r²SCAN DFPT Γ-point phonons, permittivity and Born charges with their ground state (12 atoms, 75 k-points, further k-points of its own for the field's response): 24 s on 16 vCPUs (Intel Xeon).", "pydefect, finite-size charge corrections, 8 runs: 2 to 3 s each on 4 vCPUs (Intel Xeon), summing to 17 s.", "Its runs, timed or not, include those on the perfect crystal, and the semilocal search for the defect's structures."]}}